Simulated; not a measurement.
{"formula": "C4H6CdClN2O4P", "space_group": "P-1", "property": "electric field gradients and quadrupole couplings", "method": {"name": "r²SCAN+rVV10", "program": "dft", "known_error": "In our tests on 74 crystals, 83 quadrupole couplings of various elements lay typically 10% from the measured ones, and within 25% four times in five, though small ones can be far off."}, "notes": ["The gradients are for atoms at rest. Vzz is the tensor's principal value of largest size. A coupling is the size of eQVzz/h, for the isotope's tabulated quadrupole moment Q (Stone, IAEA, INDC(NDS)-0833, 2021). A site's number counts its element's sites in the structure's order.", "Our tests had no ²H, and no ¹⁴N in a molecule. Where water or a CH₃, NH₃ or NH₄ group turns, a measured coupling is an average, and can be far smaller.", "The remaining notes are on the crystal's structure and ground state.", "The gap in r²SCAN+rVV10 is typically 20 to 30% too narrow, by our tests."], "caution": "Some of these results are doubtful; see the notes after them.", "values": {"sites": {"Cd": {"Vzz_1e21_V_per_m2": -4.02, "asymmetry": 0.3}, "C1": {"Vzz_1e21_V_per_m2": 3.33, "asymmetry": 0.76}, "C2": {"Vzz_1e21_V_per_m2": 3.16, "asymmetry": 0.81}, "C3": {"Vzz_1e21_V_per_m2": 2.81, "asymmetry": 0.82}, "C4": {"Vzz_1e21_V_per_m2": 3.55, "asymmetry": 0.78}, "P": {"Vzz_1e21_V_per_m2": -2.49, "asymmetry": 0.7}, "O1": {"Vzz_1e21_V_per_m2": -12.2, "asymmetry": 0.87, "isotope": "17O", "quadrupole_coupling_size_MHz": 7.56, "highest_NQR_line_MHz": 2.04}, "O2": {"Vzz_1e21_V_per_m2": 8.15, "asymmetry": 0.26, "isotope": "17O", "quadrupole_coupling_size_MHz": 5.04, "highest_NQR_line_MHz": 1.49}, "O3": {"Vzz_1e21_V_per_m2": 7.41, "asymmetry": 0.5, "isotope": "17O", "quadrupole_coupling_size_MHz": 4.59, "highest_NQR_line_MHz": 1.32}, "O4": {"Vzz_1e21_V_per_m2": 10.5, "asymmetry": 0.69, "isotope": "17O", "quadrupole_coupling_size_MHz": 6.47, "highest_NQR_line_MHz": 1.8}, "N1": {"Vzz_1e21_V_per_m2": -8.02, "asymmetry": 0.44, "isotope": "14N", "quadrupole_coupling_size_MHz": 3.96, "highest_NQR_line_MHz": 3.41}, "N2": {"Vzz_1e21_V_per_m2": -8.2, "asymmetry": 0.42, "isotope": "14N", "quadrupole_coupling_size_MHz": 4.05, "highest_NQR_line_MHz": 3.47}, "H1": {"Vzz_1e21_V_per_m2": 3.44, "asymmetry": 0.11, "isotope": "2H", "quadrupole_coupling_size_MHz": 0.238, "highest_NQR_line_MHz": 0.185}, "H2": {"Vzz_1e21_V_per_m2": 3.39, "asymmetry": 0.13, "isotope": "2H", "quadrupole_coupling_size_MHz": 0.234, "highest_NQR_line_MHz": 0.183}, "H3": {"Vzz_1e21_V_per_m2": 2.72, "asymmetry": 0.05, "isotope": "2H", "quadrupole_coupling_size_MHz": 0.188, "highest_NQR_line_MHz": 0.143}, "H4": {"Vzz_1e21_V_per_m2": 2.72, "asymmetry": 0.07, "isotope": "2H", "quadrupole_coupling_size_MHz": 0.188, "highest_NQR_line_MHz": 0.144}, "H5": {"Vzz_1e21_V_per_m2": 1.81, "asymmetry": 0.18, "isotope": "2H", "quadrupole_coupling_size_MHz": 0.125, "highest_NQR_line_MHz": 0.1}, "H6": {"Vzz_1e21_V_per_m2": 2.67, "asymmetry": 0.07, "isotope": "2H", "quadrupole_coupling_size_MHz": 0.184, "highest_NQR_line_MHz": 0.142}, "Cl": {"Vzz_1e21_V_per_m2": -6.26, "asymmetry": 0.88, "Vzz_axis": "at 66° to the line to its nearest atom, an H", "isotope": "35Cl", "quadrupole_coupling_size_MHz": 12.4, "highest_NQR_line_MHz": 6.93}}}, "structure": {"cell": {"a": 5.633, "b": 6.894, "c": 11.432, "alpha": 78.14, "beta": 76.51, "gamma": 72.62}, "sites": [["Cd", "2i", 0.0014, 0.4657, 0.1793], ["C", "2i", 0.3172, 0.0641, 0.74], ["C", "2i", 0.3094, 0.9882, 0.1395], ["C", "2i", 0.4823, 0.1131, 0.2611], ["C", "2i", 0.4923, 0.1885, 0.8599], ["P", "2i", 0.4611, 0.3178, 0.3444], ["O", "2i", 0.0825, 0.7863, 0.4516], ["O", "2i", 0.2759, 0.6617, 0.6649], ["O", "2i", 0.2666, 0.5023, 0.2945], ["O", "2i", 0.3668, 0.2422, 0.4807], ["N", "2i", 0.3049, 0.2139, 0.8004], ["N", "2i", 0.2977, 0.1383, 0.1993], ["H", "2i", 0.1675, 0.7499, 0.5218], ["H", "2i", 0.1675, 0.6799, 0.3992], ["H", "2i", 0.1606, 0.0109, 0.0888], ["H", "2i", 0.164, 0.0817, 0.6932], ["H", "2i", 0.1815, 0.2329, 0.5036], ["H", "2i", 0.483, 0.3096, 0.9093], ["Cl", "2i", 0.1919, 0.6619, 0.9723]], "relaxed_in": "r²SCAN+rVV10", "starting_structure": "a measured one from the Crystallography Open Database"}, "ground_state": {"method": "r²SCAN+rVV10", "program": "dft", "energy_above_hull_meV_per_atom": 207, "magnetic_order": "none"}, "notes_on_the_results": {"notes": ["By Löwdin's projections, Cl's p orbital along the axis of Vzz holds 1.95 electrons, and the two across it 1.88 each on average. These counts move charge from anions to cations, so they compare only between sites with like neighbours, and to about 0.03 electron. In our tests an imbalance of under 0.2 electron followed the gradient poorly.", "Where the asymmetry is near 1, Vzz's sign and axis say little."]}, "run_times": {"this_property": ["r²SCAN+rVV10 single point with electric field gradients (38 atoms, 105 k-points): 21 s on 16 vCPUs (AMD EPYC).", "r²SCAN+rVV10 single point (38 atoms, 105 k-points): 26 s on 16 vCPUs (AMD EPYC).", "Together these used 13 vCPU-minutes."]}}